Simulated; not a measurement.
{"material": "amorphous Nb₀.₆Hf₀.₄O₁.₆₇N₀.₄₂ on InGaAs₂", "family": "amorphous insulators on silicon, germanium and other cubic channels", "design": {"channel": "InGaAs2", "host": "Nb", "guest": "Hf", "share": 0.4, "nitrogen": 0.2}, "what": "one periodic stack of amorphous Nb₀.₆Hf₀.₄O₁.₆₇N₀.₄₂ and InGaAs₂(001), with two interfaces", "formula": "Ga24Hf18In24Nb27As40N21O84", "method": "A stack is periodic, with two abrupt interfaces on InGaAs₂(001), and has no native oxide, interlayer, hydrogen or fixed charge. Both of the channel's faces end in Ga and In. The insulator has just enough extra anions to take the electrons of the faces' cut bonds. The channel is an unstrained, ordered cell of eight atoms, and not a random alloy. The insulator was melted and quenched between the faces by the learned potential PET-MAD, with every mass set to 25 u, under restraints that keep the channel whole, its back bonds free of anions, the anions apart and the film unpolarised. Then r²SCAN relaxed it for up to about eight steps at one k-point, with the channel's inner planes held, and lined up the two sides by the potentials at their atoms. The insulator's edges are medians over 6 cells of the glass alone, which PET-MAD quenched and r²SCAN relaxed. They are from PBE0 with 1/ε∞ of exact exchange, in one snapshot of PET-MAD's zero-point and 300 K vibrations. The channel's edges are HSE06's at r²SCAN's lattice, with the valence edge raised as spin–orbit coupling raises r²SCAN's. The code is our DFT code, but for the channel's lattice and spin–orbit shift and the glass's ε∞, which are VASP's.", "check_against_measurements": {"summary": "This method failed its check, against internal photoemission from one group on 12 channels and photoemission from seven groups on silicon. Between channels, a change in the insulator's conduction edge over the channel's valence edge was 0.68 eV off (root mean square), where 0.5 was allowed and predicting no change gives 0.70. A change of insulator was 0.69 eV off for electrons, against 0.64, and 0.87 for holes, against 0.92. Without silica, both were about twice as far off as predicting no change. Against internal photoemission, the conduction edges of insulators other than silica lay 0.5 eV too low on silicon, on average, and 0.5 eV too high on germanium. Barriers for holes were 0.7 eV too high on average, and Al₂O₃'s and HfO₂'s on silicon 0.9 to 2.3 eV too high. Nine of the alloy channels weren't compared, SiGe among them. The channel's gap, which the barrier for electrons subtracts, is unchecked, as are the density, the permittivity and the bonds.", "properties": {}}, "caveats": ["The potential feels no long-range field, and it sets where the ions near the interface end up, and so the interface's dipole. Melting eight pairs again in r²SCAN moved their mean barriers by up to 0.7 eV, and the standard errors leave that out.", "A stack has a gap if r²SCAN gives it over 0.3 eV at its one k-point. The others are averaged in, and the mean is unsound if they are the majority.", "By our own rule, a cell is partly crystallised if its cations' strongest Bragg peak is over half a perfect crystal's. Glassy ones have 0.15 to 0.4 of it, and some lie between.", "The hybrid's gaps of these glasses can miss those of real films by about 2 eV either way. Silica's is 9.9 eV against a measured 8.9 (Afanas'ev and Stesmans, 2000)."], "this_stack": {"electron_barrier_ev": 1.186, "hole_barrier_ev": 2.174, "r2scan_gap_at_one_k_point_ev": 1.337}, "mean_of_all_stacks": {"electron_barrier_ev": 1.334, "hole_barrier_ev": 2.033, "percent_with_a_gap": 100.0}, "partly_crystallised": false, "strongest_bragg_peak_of_the_cations": 0.188, "mean_atom_of_the_channel_faces": {"bonds_to_insulator_anions": 2.125, "bonds_to_insulator_cations": 0.125, "bonds_along_the_face": 0.0, "share_with_under_four_bonds": 0.0}, "largest_force_left_ev_angstrom": 0.08, "quench_ps": 13.8, "structure_from_learned_potential": {"lattice_angstrom": [[11.782, 0.0, 0.0], [0.0, 11.782, 0.0], [0.0, 0.0, 31.935]], "sites_fractional": [["Ga", 0.9938, 0.0219, 0.4599], ["In", 0.2731, 0.2706, 0.4618], ["Ga", 0.0056, 0.5003, 0.4551], ["In", 0.2824, 0.783, 0.4723], ["Ga", 0.4771, 0.0068, 0.4436], ["In", 0.709, 0.2196, 0.4713], ["Ga", 0.4965, 0.5253, 0.4631], ["In", 0.7096, 0.7398, 0.4829], ["As", 0.1161, 0.3657, 0.4138], ["As", 0.3782, 0.1477, 0.406], ["As", 0.1249, 0.8896, 0.4183], ["As", 0.3752, 0.6387, 0.416], ["As", 0.6153, 0.3809, 0.4225], ["As", 0.8661, 0.1355, 0.4177], ["As", 0.6122, 0.8626, 0.4168], ["As", 0.8803, 0.6403, 0.4196], ["Ga", 0.995, 0.246, 0.3687], ["In", 0.2468, 0.0013, 0.3669], ["Ga", 0.003, 0.7567, 0.3721], ["In", 0.2492, 0.5014, 0.3693], ["Ga", 0.5113, 0.2641, 0.3677], ["In", 0.7464, 0.9941, 0.3705], ["Ga", 0.4991, 0.7475, 0.3684], ["In", 0.757, 0.5051, 0.3722], ["As", 0.1151, 0.125, 0.3228], ["As", 0.385, 0.375, 0.3228], ["As", 0.1151, 0.625, 0.3228], ["As", 0.385, 0.875, 0.3228], ["As", 0.6151, 0.125, 0.3228], ["As", 0.885, 0.375, 0.3228], ["As", 0.6151, 0.625, 0.3228], ["As", 0.885, 0.875, 0.3228], ["Ga", 0.0, 0.0, 0.2767], ["In", 0.25, 0.25, 0.2767], ["Ga", 0.0, 0.5, 0.2767], ["In", 0.25, 0.75, 0.2767], ["Ga", 0.5, 0.0, 0.2767], ["In", 0.75, 0.25, 0.2767], ["Ga", 0.5, 0.5, 0.2767], ["In", 0.75, 0.75, 0.2767], ["As", 0.1151, 0.375, 0.2306], ["As", 0.385, 0.125, 0.2306], ["As", 0.1151, 0.875, 0.2306], ["As", 0.385, 0.625, 0.2306], ["As", 0.6151, 0.375, 0.2306], ["As", 0.885, 0.125, 0.2306], ["As", 0.6151, 0.875, 0.2306], ["As", 0.885, 0.625, 0.2306], ["Ga", 0.0, 0.25, 0.1845], ["In", 0.25, 0.0, 0.1845], ["Ga", 0.0, 0.75, 0.1845], ["In", 0.25, 0.5, 0.1845], ["Ga", 0.5, 0.25, 0.1845], ["In", 0.75, 0.0, 0.1845], ["Ga", 0.5, 0.75, 0.1845], ["In", 0.75, 0.5, 0.1845], ["As", 0.1151, 0.125, 0.1383], ["As", 0.385, 0.375, 0.1383], ["As", 0.1151, 0.625, 0.1383], ["As", 0.385, 0.875, 0.1383], ["As", 0.6151, 0.125, 0.1383], ["As", 0.885, 0.375, 0.1383], ["As", 0.6151, 0.625, 0.1383], ["As", 0.885, 0.875, 0.1383], ["Ga", 0.0003, 0.0008, 0.0939], ["In", 0.2463, 0.2574, 0.0901], ["Ga", 0.0024, 0.498, 0.0939], ["In", 0.2444, 0.7544, 0.0911], ["Ga", 0.4982, 0.0035, 0.0948], ["In", 0.7507, 0.2489, 0.0923], ["Ga", 0.4952, 0.5034, 0.0922], ["In", 0.751, 0.7481, 0.0923], ["As", 0.1064, 0.3808, 0.0416], ["As", 0.3916, 0.1295, 0.0475], ["As", 0.0945, 0.872, 0.0456], ["As", 0.3766, 0.6233, 0.0443], ["As", 0.6125, 0.3763, 0.0474], ["As", 0.8836, 0.1174, 0.048], ["As", 0.6175, 0.8852, 0.0503], ["As", 0.8798, 0.6099, 0.0495], ["Ga", 0.9773, 0.2503, 0.0002], ["In", 0.2536, 0.99, 0.0116], ["Ga", 0.9541, 0.7453, 0.9982], ["In", 0.1994, 0.549, 0.9983], ["Ga", 0.5302, 0.2312, 0.0019], ["In", 0.739, 0.0066, 0.9989], ["Ga", 0.4901, 0.7695, 0.0091], ["In", 0.7758, 0.4582, 0.0023], ["O", 0.6505, 0.1519, 0.8776], ["Hf", 0.5517, 0.0022, 0.8688], ["O", 0.1669, 0.3498, 0.655], ["Nb", 0.871, 0.3771, 0.5443], ["N", 0.8272, 0.8188, 0.9699], ["Nb", 0.7171, 0.1708, 0.5884], ["N", 0.6242, 0.0243, 0.5837], ["O", 0.3012, 0.9863, 0.5955], ["O", 0.283, 0.778, 0.9231], ["O", 0.8011, 0.485, 0.6517], ["O", 0.4234, 0.4584, 0.655], ["O", 0.2796, 0.1253, 0.7483], ["O", 0.6293, 0.3567, 0.6935], ["Hf", 0.5533, 0.9765, 0.5267], ["N", 0.7037, 0.7148, 0.8106], ["Hf", 0.2516, 0.2351, 0.6976], ["N", 0.0543, 0.0367, 0.7776], ["Nb", 0.7483, 0.8856, 0.5855], ["N", 0.9926, 0.2727, 0.801], ["Hf", 0.4522, 0.1445, 0.76], ["O", 0.1324, 0.3048, 0.7374], ["Nb", 0.7566, 0.7743, 0.6802], ["Nb", 0.8792, 0.3927, 0.7897], ["Hf", 0.4533, 0.0847, 0.6097], ["Nb", 0.1616, 0.3706, 0.7946], ["O", 0.6542, 0.1661, 0.9771], ["O", 0.7619, 0.5861, 0.9592], ["Nb", 0.9937, 0.7739, 0.5206], ["Hf", 0.3257, 0.8416, 0.6327], ["Nb", 0.1284, 0.7564, 0.9241], ["Hf", 0.7575, 0.2251, 0.9256], ["O", 0.8546, 0.3183, 0.9729], ["N", 0.7142, 0.9053, 0.6488], ["N", 0.3729, 0.9444, 0.4874], ["O", 0.6814, 0.9039, 0.726], ["O", 0.7912, 0.4987, 0.5629], ["O", 0.5448, 0.5322, 0.8042], ["Nb", 0.1153, 0.4449, 0.6158], ["O", 0.1083, 0.7327, 0.4865], ["O", 0.8084, 0.137, 0.8027], ["N", 0.4103, 0.2894, 0.7194], ["Hf", 0.829, 0.6655, 0.7693], ["Nb", 0.2787, 0.0191, 0.5308], ["O", 0.136, 0.825, 0.6306], ["O", 0.2945, 0.4492, 0.7769], ["O", 0.5746, 0.7444, 0.9613], ["O", 0.8735, 0.3087, 0.7302], ["O", 0.3873, 0.6954, 0.6107], ["O", 0.6877, 0.3711, 0.908], ["O", 0.3831, 0.871, 0.9897], ["Hf", 0.9467, 0.1209, 0.843], ["O", 0.9134, 0.4122, 0.4915], ["O", 0.0279, 0.4838, 0.7777], ["O", 0.8902, 0.7607, 0.7207], ["O", 0.8118, 0.5058, 0.7537], ["N", 0.6757, 0.7448, 0.5766], ["O", 0.6341, 0.6731, 0.6594], ["N", 0.0849, 0.671, 0.9721], ["Hf", 0.0137, 0.8631, 0.7525], ["O", 0.0769, 0.679, 0.8743], ["Nb", 0.8954, 0.9147, 0.9225], ["Nb", 0.5714, 0.672, 0.7742], ["N", 0.1372, 0.9356, 0.5371], ["O", 0.8904, 0.2159, 0.8871], ["N", 0.3392, 0.6532, 0.5229], ["O", 0.4446, 0.3077, 0.962], ["O", 0.5546, 0.5635, 0.597], ["O", 0.9994, 0.3745, 0.5842], ["O", 0.2817, 0.4897, 0.944], ["O", 0.4957, 0.572, 0.7265], ["O", 0.9318, 0.8539, 0.5779], ["Nb", 0.1957, 0.073, 0.8038], ["Hf", 0.6262, 0.4681, 0.8632], ["Nb", 0.5054, 0.6801, 0.5544], ["O", 0.0697, 0.5808, 0.643], ["Nb", 0.1648, 0.1374, 0.9167], ["O", 0.0615, 0.0557, 0.6082], ["O", 0.7043, 0.8963, 0.5215], ["N", 0.7594, 0.2572, 0.5374], ["O", 0.2869, 0.9504, 0.7967], ["Hf", 0.9962, 0.184, 0.7417], ["O", 0.2363, 0.4675, 0.5794], ["O", 0.7359, 0.3601, 0.8208], ["O", 0.8508, 0.8917, 0.7851], ["O", 0.2567, 0.9486, 0.6822], ["O", 0.4024, 0.9199, 0.8718], ["O", 0.2325, 0.241, 0.8142], ["O", 0.6879, 0.6884, 0.7317], ["Nb", 0.9997, 0.0183, 0.5528], ["Nb", 0.3643, 0.3764, 0.9203], ["N", 0.1203, 0.0878, 0.8619], ["O", 0.9337, 0.9184, 0.4996], ["O", 0.0653, 0.187, 0.958], ["O", 0.8871, 0.5215, 0.8365], ["O", 0.1286, 0.5125, 0.4937], ["O", 0.8388, 0.053, 0.577], ["O", 0.3705, 0.7517, 0.689], ["Nb", 0.7575, 0.0131, 0.7611], ["O", 0.5872, 0.0863, 0.4786], ["Hf", 0.469, 0.6174, 0.6605], ["O", 0.9888, 0.7118, 0.794], ["O", 0.0085, 0.9212, 0.6914], ["O", 0.5619, 0.1288, 0.67], ["Nb", 0.376, 0.9238, 0.9296], ["O", 0.4516, 0.772, 0.7742], ["O", 0.8278, 0.054, 0.9441], ["O", 0.4661, 0.4277, 0.8797], ["O", 0.6481, 0.6142, 0.8884], ["O", 0.4782, 0.8356, 0.5515], ["N", 0.8544, 0.7123, 0.6359], ["O", 0.4586, 0.9854, 0.7306], ["O", 0.6513, 0.8674, 0.8871], ["N", 0.7904, 0.2427, 0.6354], ["Hf", 0.3296, 0.8601, 0.7395], ["O", 0.0449, 0.6627, 0.567], ["Nb", 0.0307, 0.5832, 0.8307], ["Nb", 0.1129, 0.992, 0.6593], ["O", 0.865, 0.0733, 0.7255], ["Nb", 0.7659, 0.852, 0.8434], ["O", 0.1412, 0.4695, 0.8439], ["O", 0.5111, 0.0071, 0.932], ["O", 0.2596, 0.2642, 0.9037], ["O", 0.8357, 0.7639, 0.8908], ["O", 0.5264, 0.303, 0.7912], ["Nb", 0.5755, 0.9791, 0.6831], ["N", 0.2627, 0.0342, 0.9445], ["O", 0.5595, 0.2389, 0.6033], ["O", 0.6648, 0.97, 0.8178], ["Hf", 0.491, 0.307, 0.6594], ["O", 0.102, 0.1323, 0.6901], ["Nb", 0.7805, 0.3498, 0.6785], ["O", 0.3527, 0.1963, 0.6449], ["O", 0.0004, 0.1244, 0.5106], ["O", 0.8663, 0.6917, 0.5107], ["Nb", 0.2643, 0.5172, 0.5219], ["O", 0.4319, 0.0932, 0.5481], ["O", 0.3666, 0.4219, 0.4898], ["N", 0.5724, 0.624, 0.5027], ["O", 0.4877, 0.1089, 0.821], ["N", 0.0522, 0.8972, 0.9315], ["O", 0.2358, 0.1599, 0.5105], ["O", 0.169, 0.8113, 0.7476], ["Hf", 0.4518, 0.4281, 0.7582], ["Nb", 0.7087, 0.71, 0.9328], ["N", 0.8794, 0.9652, 0.8632], ["Hf", 0.7215, 0.5984, 0.608], ["O", 0.6311, 0.1247, 0.7559], ["Nb", 0.013, 0.7228, 0.6184], ["Hf", 0.6505, 0.2025, 0.8167], ["N", 0.4739, 0.9286, 0.6439]]}, "structure_after_r2scan": {"lattice_angstrom": [[11.782, 0.0, 0.0], [0.0, 11.782, 0.0], [0.0, 0.0, 31.935]], "sites_fractional": [["Ga", 0.9925, 0.0143, 0.4585], ["In", 0.275, 0.2677, 0.4608], ["Ga", 0.0068, 0.4974, 0.4541], ["In", 0.2759, 0.777, 0.4728], ["Ga", 0.4766, 0.0028, 0.4414], ["In", 0.7095, 0.2141, 0.4703], ["Ga", 0.4923, 0.5182, 0.4619], ["In", 0.7056, 0.7294, 0.4792], ["As", 0.1168, 0.3619, 0.413], ["As", 0.3789, 0.1461, 0.4049], ["As", 0.1241, 0.8854, 0.4184], ["As", 0.3745, 0.6371, 0.4153], ["As", 0.6147, 0.3771, 0.4221], ["As", 0.8667, 0.1323, 0.417], ["As", 0.6105, 0.8581, 0.4154], ["As", 0.8798, 0.6373, 0.4185], ["Ga", 0.9942, 0.2444, 0.3683], ["In", 0.2455, 0.9996, 0.3672], ["Ga", 0.0029, 0.7556, 0.3717], ["In", 0.249, 0.5003, 0.3695], ["Ga", 0.512, 0.2637, 0.3673], ["In", 0.7455, 0.9926, 0.3704], ["Ga", 0.496, 0.7443, 0.3676], ["In", 0.7548, 0.5026, 0.3721], ["As", 0.1151, 0.125, 0.3228], ["As", 0.385, 0.375, 0.3228], ["As", 0.1151, 0.625, 0.3228], ["As", 0.385, 0.875, 0.3228], ["As", 0.6151, 0.125, 0.3228], ["As", 0.885, 0.375, 0.3228], ["As", 0.6151, 0.625, 0.3228], ["As", 0.885, 0.875, 0.3228], ["Ga", 0.0, 0.0, 0.2767], ["In", 0.25, 0.25, 0.2767], ["Ga", 0.0, 0.5, 0.2767], ["In", 0.25, 0.75, 0.2767], ["Ga", 0.5, 0.0, 0.2767], ["In", 0.75, 0.25, 0.2767], ["Ga", 0.5, 0.5, 0.2767], ["In", 0.75, 0.75, 0.2767], ["As", 0.1151, 0.375, 0.2306], ["As", 0.385, 0.125, 0.2306], ["As", 0.1151, 0.875, 0.2306], ["As", 0.385, 0.625, 0.2306], ["As", 0.6151, 0.375, 0.2306], ["As", 0.885, 0.125, 0.2306], ["As", 0.6151, 0.875, 0.2306], ["As", 0.885, 0.625, 0.2306], ["Ga", 0.0, 0.25, 0.1845], ["In", 0.25, 0.0, 0.1845], ["Ga", 0.0, 0.75, 0.1845], ["In", 0.25, 0.5, 0.1845], ["Ga", 0.5, 0.25, 0.1845], ["In", 0.75, 0.0, 0.1845], ["Ga", 0.5, 0.75, 0.1845], ["In", 0.75, 0.5, 0.1845], ["As", 0.1151, 0.125, 0.1383], ["As", 0.385, 0.375, 0.1383], ["As", 0.1151, 0.625, 0.1383], ["As", 0.385, 0.875, 0.1383], ["As", 0.6151, 0.125, 0.1383], ["As", 0.885, 0.375, 0.1383], ["As", 0.6151, 0.625, 0.1383], ["As", 0.885, 0.875, 0.1383], ["Ga", 0.0033, 0.9971, 0.093], ["In", 0.2501, 0.2526, 0.0896], ["Ga", 0.0056, 0.494, 0.0932], ["In", 0.2477, 0.7507, 0.0908], ["Ga", 0.5005, 0.0011, 0.0938], ["In", 0.7535, 0.246, 0.0921], ["Ga", 0.4982, 0.4999, 0.0919], ["In", 0.7538, 0.7453, 0.0922], ["As", 0.1101, 0.3748, 0.0407], ["As", 0.3939, 0.1244, 0.0454], ["As", 0.0981, 0.8664, 0.0442], ["As", 0.3808, 0.619, 0.0441], ["As", 0.6155, 0.3718, 0.0461], ["As", 0.8849, 0.1128, 0.0471], ["As", 0.6205, 0.8807, 0.0491], ["As", 0.8804, 0.6043, 0.0491], ["Ga", 0.983, 0.2413, 0.9988], ["In", 0.2591, 0.9813, 0.0086], ["Ga", 0.9626, 0.7327, 0.9974], ["In", 0.2085, 0.5406, 0.9975], ["Ga", 0.5345, 0.2264, 0.0002], ["In", 0.7383, 0.0043, 0.9973], ["Ga", 0.497, 0.7609, 0.0077], ["In", 0.783, 0.4475, 0.0011], ["O", 0.6635, 0.1342, 0.8757], ["Hf", 0.5647, 0.9849, 0.8682], ["O", 0.1747, 0.3318, 0.6529], ["Nb", 0.8763, 0.3659, 0.5423], ["N", 0.8358, 0.8009, 0.9673], ["Nb", 0.7243, 0.1597, 0.588], ["N", 0.6308, 0.0118, 0.5814], ["O", 0.3091, 0.9716, 0.5937], ["O", 0.2877, 0.7705, 0.9202], ["O", 0.7969, 0.4778, 0.6532], ["O", 0.4336, 0.4406, 0.6556], ["O", 0.2879, 0.106, 0.7459], ["O", 0.6269, 0.3505, 0.6986], ["Hf", 0.5604, 0.9674, 0.5239], ["N", 0.7169, 0.695, 0.8075], ["Hf", 0.2623, 0.2157, 0.6954], ["N", 0.0649, 0.0186, 0.7754], ["Nb", 0.7529, 0.8759, 0.5841], ["N", 0.9993, 0.2514, 0.7978], ["Hf", 0.4608, 0.1256, 0.7594], ["O", 0.1429, 0.2881, 0.7344], ["Nb", 0.7651, 0.7594, 0.679], ["Nb", 0.894, 0.3747, 0.7882], ["Hf", 0.4599, 0.0693, 0.608], ["Nb", 0.1844, 0.3591, 0.7891], ["O", 0.6577, 0.1604, 0.9744], ["O", 0.7763, 0.5671, 0.955], ["Nb", 0.985, 0.7596, 0.5182], ["Hf", 0.3336, 0.8265, 0.6301], ["Nb", 0.1347, 0.7427, 0.9221], ["Hf", 0.7656, 0.2136, 0.9236], ["O", 0.8607, 0.3079, 0.9706], ["N", 0.7221, 0.8922, 0.6465], ["N", 0.3746, 0.9388, 0.4846], ["O", 0.69, 0.8845, 0.724], ["O", 0.7995, 0.488, 0.5625], ["O", 0.56, 0.5113, 0.7991], ["Nb", 0.1202, 0.4264, 0.6143], ["O", 0.0967, 0.7217, 0.4827], ["O", 0.8163, 0.1159, 0.8013], ["N", 0.4226, 0.2626, 0.7162], ["Hf", 0.8424, 0.6444, 0.7663], ["Nb", 0.2864, 0.0132, 0.5286], ["O", 0.1447, 0.8091, 0.6271], ["O", 0.3167, 0.4278, 0.7692], ["O", 0.5866, 0.7232, 0.9623], ["O", 0.8839, 0.2884, 0.7276], ["O", 0.3974, 0.6815, 0.6072], ["O", 0.6964, 0.3557, 0.9034], ["O", 0.3894, 0.8607, 0.987], ["Hf", 0.9556, 0.105, 0.8418], ["O", 0.9145, 0.4041, 0.4893], ["O", 0.0433, 0.4625, 0.7749], ["O", 0.9019, 0.7427, 0.7179], ["O", 0.826, 0.4845, 0.7496], ["N", 0.6746, 0.7345, 0.5754], ["O", 0.6381, 0.6682, 0.6573], ["N", 0.093, 0.6604, 0.971], ["Hf", 0.024, 0.8458, 0.7496], ["O", 0.0846, 0.6591, 0.8731], ["Nb", 0.9002, 0.8988, 0.9214], ["Nb", 0.5837, 0.6549, 0.7716], ["N", 0.1439, 0.9272, 0.5334], ["O", 0.9021, 0.1995, 0.886], ["N", 0.3323, 0.6484, 0.5211], ["O", 0.4519, 0.302, 0.9592], ["O", 0.5629, 0.5478, 0.5966], ["O", 0.0047, 0.3577, 0.5815], ["O", 0.2931, 0.4877, 0.9424], ["O", 0.5089, 0.5623, 0.7229], ["O", 0.9347, 0.8447, 0.5752], ["Nb", 0.2045, 0.0558, 0.8022], ["Hf", 0.6337, 0.4559, 0.8599], ["Nb", 0.5136, 0.6736, 0.5546], ["O", 0.0734, 0.5646, 0.6399], ["Nb", 0.1719, 0.1328, 0.915], ["O", 0.0686, 0.0401, 0.6061], ["O", 0.7092, 0.8839, 0.5197], ["N", 0.7631, 0.2468, 0.5366], ["O", 0.2974, 0.9337, 0.7949], ["Hf", 0.006, 0.1656, 0.7389], ["O", 0.2399, 0.4568, 0.5787], ["O", 0.7477, 0.3425, 0.8175], ["O", 0.8624, 0.8697, 0.7832], ["O", 0.2657, 0.9326, 0.6796], ["O", 0.413, 0.9079, 0.8701], ["O", 0.244, 0.2256, 0.8102], ["O", 0.7031, 0.6657, 0.7289], ["Nb", 0.0076, 0.0026, 0.5508], ["Nb", 0.3717, 0.3725, 0.9183], ["N", 0.1296, 0.0776, 0.8602], ["O", 0.9345, 0.907, 0.4974], ["O", 0.0728, 0.1756, 0.9574], ["O", 0.9032, 0.5045, 0.8332], ["O", 0.1291, 0.5055, 0.493], ["O", 0.8432, 0.0455, 0.5773], ["O", 0.3765, 0.7347, 0.6857], ["Nb", 0.767, 0.992, 0.7604], ["O", 0.5904, 0.0786, 0.4759], ["Hf", 0.4774, 0.602, 0.6586], ["O", 0.005, 0.6913, 0.7899], ["O", 0.0169, 0.9024, 0.688], ["O", 0.573, 0.1126, 0.6663], ["Nb", 0.3827, 0.9144, 0.9275], ["O", 0.4626, 0.7549, 0.7708], ["O", 0.8308, 0.039, 0.9423], ["O", 0.4738, 0.419, 0.877], ["O", 0.6551, 0.5998, 0.8862], ["O", 0.482, 0.827, 0.5475], ["N", 0.8609, 0.7008, 0.6337], ["O", 0.4666, 0.9688, 0.7281], ["O", 0.6613, 0.8472, 0.8862], ["N", 0.7827, 0.241, 0.6372], ["Hf", 0.3399, 0.8431, 0.7374], ["O", 0.0447, 0.6528, 0.5643], ["Nb", 0.0473, 0.5672, 0.8276], ["Nb", 0.1216, 0.9749, 0.6565], ["O", 0.8751, 0.051, 0.7247], ["Nb", 0.7771, 0.8324, 0.8422], ["O", 0.1649, 0.459, 0.8382], ["O", 0.5222, 0.9913, 0.9308], ["O", 0.2635, 0.2613, 0.902], ["O", 0.8456, 0.7463, 0.8893], ["O", 0.5378, 0.2834, 0.7874], ["Nb", 0.584, 0.9631, 0.681], ["N", 0.2728, 0.0296, 0.9416], ["O", 0.5639, 0.2232, 0.5998], ["O", 0.6748, 0.9483, 0.8163], ["Hf", 0.5037, 0.289, 0.6568], ["O", 0.1117, 0.1137, 0.6879], ["Nb", 0.7805, 0.3445, 0.6817], ["O", 0.3618, 0.1835, 0.6418], ["O", 0.0021, 0.1112, 0.5087], ["O", 0.8586, 0.6774, 0.5088], ["Nb", 0.2646, 0.5103, 0.521], ["O", 0.4386, 0.082, 0.5463], ["O", 0.3691, 0.4183, 0.4874], ["N", 0.5693, 0.6145, 0.5016], ["O", 0.5002, 0.0921, 0.8203], ["N", 0.0578, 0.883, 0.9285], ["O", 0.2419, 0.1543, 0.5092], ["O", 0.1789, 0.7943, 0.744], ["Hf", 0.4784, 0.406, 0.7497], ["Nb", 0.7178, 0.6929, 0.9314], ["N", 0.8879, 0.9465, 0.861], ["Hf", 0.7264, 0.5864, 0.6065], ["O", 0.6399, 0.1023, 0.7542], ["Nb", 0.0197, 0.7076, 0.6167], ["Hf", 0.6612, 0.1853, 0.8149], ["N", 0.4826, 0.9124, 0.6419]]}, "definitions": "The barrier for holes is the channel's valence edge less the insulator's, and that for electrons is the insulator's conduction edge less the channel's. By our own rule, the glass's valence edge passes over one filled level for every 20 anions, which in oxides usually puts it 0.2 to 0.7 eV under the highest, and with nitrogen can put it further. Its conduction edge passes over up to as many empty levels that are spread over fewer than ten atoms.", "run_times": ["r²SCAN and HSE06 on the channel's crystal in our DFT code (8 atoms): 279 s on 16 vCPUs (AMD EPYC).", "melt, quench and vibrations of the glass with PET-MAD, 6 runs (102 atoms): 808 to 2,005 s each on 4 vCPUs (AMD EPYC, Intel Xeon).", "r²SCAN relaxation of the glass in our DFT code, 6 runs (102 atoms): 357 to 1,742 s each on 16 vCPUs (Intel Xeon).", "levels of the glass in our DFT code, once with HSE06 and twice with dielectric-dependent PBE0, 6 runs (102 atoms): 383 to 773 s each on 16 vCPUs (Intel Xeon).", "melt and quench of the insulator on the channel with PET-MAD, 10 runs (238 atoms): 601 to 1,536 s each on 16 vCPUs (AMD EPYC, Intel Xeon).", "r²SCAN relaxation of the stack in our DFT code, 10 runs (238 atoms): 359 to 952 s each on 16 vCPUs (Intel Xeon)."]}